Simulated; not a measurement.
{"formula": "SrMg3I8", "space_group": "R-3m", "property": "electric field gradients and quadrupole couplings", "method": {"name": "r²SCAN+rVV10", "program": "dft", "known_error": "In our tests on 74 crystals, 83 quadrupole couplings of various elements lay typically 10% from the measured ones, and within 25% four times in five, though small ones can be far off."}, "notes": ["The gradients are for atoms at rest. Vzz is the tensor's principal value of largest size. A coupling is the size of eQVzz/h, for the isotope's tabulated quadrupole moment Q (Stone, IAEA, INDC(NDS)-0833, 2021). A site's number counts its element's sites in the structure's order.", "Spin–orbit coupling is left out, which can move the gradients at and beside I. In our tests it moved some heavy elements' by next to nothing, and Bi's in Bi₂Se₃ by over half.", "The remaining notes are on the crystal's structure and ground state.", "The gap of a halide in r²SCAN+rVV10 is typically 25 to 35% too narrow, by our tests.", "With spin–orbit coupling a gap in r²SCAN+rVV10 is usually too narrow, so it needn't be nearer the real one than the gap without."], "values": {"sites": {"Sr": {"Vzz_1e21_V_per_m2": 1.1, "asymmetry": 0.0, "isotope": "87Sr", "quadrupole_coupling_size_MHz": 8.08, "highest_NQR_line_MHz": 1.35}, "Mg": {"Vzz_1e21_V_per_m2": -0.26, "asymmetry": 0.71, "isotope": "25Mg", "quadrupole_coupling_size_MHz": 1.24, "highest_NQR_line_MHz": 0.345}, "I1": {"Vzz_1e21_V_per_m2": -9.83, "asymmetry": 0.0, "Vzz_axis": "along c", "isotope": "127I", "quadrupole_coupling_size_MHz": 164, "highest_NQR_line_MHz": 49.1}, "I2": {"Vzz_1e21_V_per_m2": -13.4, "asymmetry": 0.78, "Vzz_axis": "towards a neighbouring Sr", "isotope": "127I", "quadrupole_coupling_size_MHz": 223, "highest_NQR_line_MHz": 61.0}}}, "structure": {"cell": {"a": 8.629, "c": 20.82}, "sites": [["Sr", "3a", 0, 0, 0], ["Mg", "9e", 0.5, 0, 0], ["I", "6c", 0, 0, 0.254], ["I", "18h", 0.154, 0.846, 0.5842]], "relaxed_in": "r²SCAN+rVV10", "starting_structure": "a calculated one from the Alexandria database"}, "ground_state": {"method": "r²SCAN+rVV10", "program": "dft", "energy_above_hull_meV_per_atom": 36, "magnetic_order": "none"}, "notes_on_the_results": {"notes": ["By Löwdin's projections, I1's p orbital along the axis of Vzz holds 1.91 electrons, and the two across it 1.87 each on average; I2's p orbital along the axis of Vzz holds 1.85 electrons, and the two across it 1.84 each on average. These counts move charge from anions to cations, so they compare only between sites with like neighbours, and to about 0.03 electron. In our tests an imbalance of under 0.2 electron followed the gradient poorly.", "The remaining notes are on the crystal's structure and ground state.", "The crystal's relaxation began in space group C2/m with 12 atoms in the primitive cell, and ended within 0.03 Å of the higher symmetry of space group R-3m."]}, "run_times": {"this_property": ["r²SCAN+rVV10 single point with electric field gradients (12 atoms, 96 k-points): 15 s on 16 vCPUs (Intel Xeon).", "r²SCAN+rVV10 single point (12 atoms, 96 k-points): 27 s on 16 vCPUs (Intel Xeon).", "Together these used 11 vCPU-minutes."]}}